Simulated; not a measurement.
{"formula": "Sc3RhPdGa3Ge", "space_group": "P-6", "property": "electric field gradients and quadrupole couplings", "method": {"name": "r²SCAN", "program": "our DFT code", "known_error": "In our tests on 74 crystals, 83 quadrupole couplings of various elements lay typically 10% from the measured ones, and within 25% four times in five, though small ones can be far off."}, "notes": ["The gradients are for atoms at rest. Vzz is the tensor's principal value of largest size. A coupling is the size of eQVzz/h, for the isotope's tabulated quadrupole moment Q (Stone, IAEA, INDC(NDS)-0833, 2021).", "The gradient at Pd is what is left of large parts that cancel. In our repeats of gradients over 0.3 × 10²¹ V/m² that passed our other checks, our DFT code's and VASP's sizes differed by over a quarter at 3 of 36 sites of Pd and 12 of 55 of Pt."], "caution": "Some of these results are doubtful; see the notes after them.", "values": {"sites": {"Sc": {"Vzz_1e21_V_per_m2": -0.64, "asymmetry": 0.34, "isotope": "45Sc", "quadrupole_coupling_size_MHz": 3.43, "highest_NQR_line_MHz": 0.726}, "Rh": {"Vzz_1e21_V_per_m2": 4.75, "asymmetry": 0.0}, "Pd": {"Vzz_1e21_V_per_m2": 13.6, "asymmetry": 0.0, "isotope": "105Pd", "quadrupole_coupling_size_MHz": 216, "highest_NQR_line_MHz": 64.9}, "Ga": {"Vzz_1e21_V_per_m2": 6.77, "asymmetry": 0.03, "Vzz_axis": "at right angles to c (towards a neighbouring Ge)", "isotope": "69Ga", "quadrupole_coupling_size_MHz": 28.0, "highest_NQR_line_MHz": 14.0}, "Ge": {"Vzz_1e21_V_per_m2": -9.22, "asymmetry": 0.0, "isotope": "73Ge", "quadrupole_coupling_size_MHz": 43.7, "highest_NQR_line_MHz": 7.28}}}, "structure": {"cell": {"a": 6.863, "c": 3.824}, "sites": [["Sc", "3j", 0.0018, 0.4101, 0], ["Rh", "1a", 0, 0, 0], ["Pd", "1d", "1/3", "2/3", 0.5], ["Ga", "3k", 0.0126, 0.7572, 0.5], ["Ge", "1f", "2/3", "1/3", 0.5]], "relaxed_in": "r²SCAN", "starting_structure": "a calculated one from the Open Quantum Materials Database"}, "ground_state": {"method": "r²SCAN", "program": "our DFT code", "energy_above_hull_meV_per_atom": 14, "magnetic_order": "none"}, "notes_on_the_results": {"notes": ["Among the atoms of Ga, Vzz lies along 3 different directions.", "By Löwdin's projections, Ga's p orbital along the axis of Vzz holds 0.68 electrons, and the two across it 0.87 each on average. These counts move charge from anions to cations, so they compare only between sites with like neighbours, and to about 0.03 electron. In our tests an imbalance of under 0.2 electron followed the gradient poorly.", "At Sc, Rh, Pd and Ge, a coarser mesh of k-points may change the gradient by up to a quarter, or by 0.04 × 10²¹ V/m² where it is small."]}, "run_times": {"this_property": ["Our DFT code, r²SCAN single point with electric field gradients, 2 runs (9 atoms): 19 s (1,700 k-points) and 34 s (3,024 k-points) on 16 vCPUs (AMD EPYC).", "Our DFT code, r²SCAN single point (9 atoms, 832 k-points): 50 s on 4 vCPUs (AMD EPYC).", "Together these used 17 vCPU-minutes."]}}